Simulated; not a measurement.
{"title": "On W(110) with an adatom, one W atom takes 3 CO", "sort": "ligands on a metal's adatom", "process": "A model of a step in thermal atomic layer etching. Materials and reagents are varied systematically, so this pair needn't be a known or workable etch.", "surface": "W(110) with an adatom. The reacting atom is the added W. It starts with 4 W as neighbours.", "notation": "Each energy is that of its equation's right side less the left, so it's negative where energy is released. What isn't in square brackets is a gas.", "series": [{"series": "On metals with an adatom, a metal atom takes 3 CO", "what_changes": "the surface", "here": "W(110) with an adatom"}, {"series": "On a body-centred cubic metal's (110) face with an adatom, a metal atom takes 3 CO", "what_changes": "the metal", "here": "W"}, {"series": "On W(110) with an adatom, one W atom takes one CO after another", "what_changes": "their number", "here": 3}], "method": {"slab": "The slab was cut from the crystal at r²SCAN+rVV10's lattice, with 3 atomic layers, of which the lowest is held at the bulk's places. One further atom sits where the crystal would go on. For this record DFT relaxed all but the 25 held atoms of the slab's 76 (W₇₆), in a periodic cell of 15.81 by 13.69 Å at 55° (1.77 nm²) that is 25 Å high.", "dft": "Plane-wave PAW DFT in our DFT code, with a cutoff of 570 eV (around which the plane waves fade out), a 3×3 mesh of k-points centred on Γ, Gaussian smearing of 0.1 eV and a dipole correction. Each gas is one molecule in a box, at the same cutoff. Structures were converged on r²SCAN+rVV10's own forces, to 0.03 eV/Å unless a doubt says otherwise, by our optimiser, in which a learned potential only chooses the next point. Each energy is then a single point with a search for lower electronic states, magnetic ones included. The values in rev-vdW-DF2 and RPBE are such single points on r²SCAN+rVV10's structures, and not those methods' own minima or saddles. RPBE has no dispersion term, so can put a state that dispersion binds, as it does a large adsorbed molecule, far too high.", "search": "Each changed surface was searched with the potential PET-MAD-S 1.6, learned from r²SCAN without spin, with D3(BJ) added, in 144 to 240 relaxations from random starts, short hot dynamics and ligands placed anew. The lowest forms were then annealed and ranked again by a second learned potential, for further starts. Only forms in which every ligand is whole and bonded to the reacting atom, and no other metal atom has moved by over 1.6 Å, were counted. Each ligand also had to be no more than 0.3 Å further from the adatom than from the terrace, unless DFT left it with a short bond to the adatom. Molecules' shapes and spins were searched with the learned potential OrbMol-v2. DFT relaxed the lowest one or few of each, and its own lowest is given. A lower form may exist.", "crystal": "The bulk crystal is W in the space group Im-3m, relaxed in r²SCAN+rVV10, with a 21×21×21 mesh of k-points."}, "known_errors": ["This sort of step hasn't been checked against measurements on surfaces.", "A search with twice the effort and another seed led DFT to a form of one of the changed surfaces over 0.1 eV lower in 11 of 46 repeated cases (by up to 1.33 eV). Those repeats were made without any deeper search. On halides, slabs with 1.5 to 2.1 times the atoms changed 12 cases' energies by 0.076 eV on average (2.1% of their mean size), and by at most 0.22. VASP, on the same structures and where it found the same total moments, changed 26 cases' energies by 0.035 eV on average (1.3% of their mean size), and by at most 0.18. A finer k-mesh changed 24 cases' energies by 0.007 eV on average (0.2% of their mean size), and by at most 0.08.", "Molecules and crystals passed our check of the changes between like cases, against measured or tabulated enthalpies, which include the vibrations that these energies lack. r²SCAN+rVV10's mean errors, with their shares of the enthalpies' mean size, were 0.17 eV (5%) for 19 sublimations of halides, 0.10 eV (9%) for 13 gaseous dimers and adducts, 0.31 eV (33%) for 9 gas reactions that each exchange two to four F for Cl (half of it from InF₃ alone) and 0.33 eV (35%) for 4 reactions that form gaseous acetylacetonates. In the first two groups its values mostly lie above the enthalpies. On r²SCAN+rVV10's structures the four shares were 4, 8, 50 and 52% in HSE06-D3(BJ); 11, 10, 39 and 46% in rev-vdW-DF2; 43, 42, 41 and 53% in RPBE; 4, 5, 35 and 24% in ωB97M-V.", "No carbonyl was checked against measurements, and these methods may all bind CO far too strongly. The hybrids bind two CO to gaseous CoCl₂, NiCl₂ and CuCl 24 to 59% more weakly than r²SCAN+rVV10 does.", "Energies are electronic ones, extrapolated to no smearing, with no zero-point, thermal or entropy terms and no spin–orbit coupling. They hold for this slab and coverage, and the slab's size wasn't varied for this case.", "These are differences between minima. No barrier was calculated, nor any decomposition of the ligands, and each gas is the one written molecule, though some would condense or form larger ones."], "values": [{"quantity": "energy to take up the last ligand", "definition": "[the surface with 2 CO on its W atom] + CO → [the surface with 3 CO on its W atom]", "eV": {"r²SCAN+rVV10": -2.05, "rev-vdW-DF2": -1.91, "RPBE": -1.32}, "agreement": "The 2 methods with dispersion agree on the sign, and span 0.14 eV, or 7% of r²SCAN+rVV10's value. RPBE, without dispersion, has the same sign as r²SCAN+rVV10."}, {"quantity": "energy for the atom to leave with its ligands", "definition": "[the surface with 3 CO on its W atom] → [the surface without its W atom] + W(CO)₃", "eV": {"r²SCAN+rVV10": 7.84, "rev-vdW-DF2": 7.3, "RPBE": 5.26}, "agreement": "The 2 methods with dispersion agree on the sign, and span 0.54 eV, or 7% of r²SCAN+rVV10's value. RPBE, without dispersion, has the same sign as r²SCAN+rVV10."}, {"quantity": "energy of the whole removal from this site", "definition": "[the starting surface] + 3 CO → [the surface without its W atom] + W(CO)₃", "eV": {"r²SCAN+rVV10": 0.17, "rev-vdW-DF2": 0.25, "RPBE": 0.09}, "agreement": "The 2 methods with dispersion agree on the sign, and span 0.08 eV, or 47% of r²SCAN+rVV10's value. RPBE, without dispersion, has the same sign as r²SCAN+rVV10."}, {"quantity": "energy of the whole removal from the bulk crystal", "definition": "[one W atom's share of the bulk crystal] + 3 CO → W(CO)₃", "eV": {"r²SCAN+rVV10": 1.36, "rev-vdW-DF2": 1.24, "RPBE": 1.02}, "agreement": "The 2 methods with dispersion agree on the sign, and span 0.12 eV, or 9% of r²SCAN+rVV10's value. RPBE, without dispersion, has the same sign as r²SCAN+rVV10."}], "notes": ["With 2 CO, a ligand lies over 0.3 Å nearer to a terrace atom than to the adatom, but still has a bond to both.", "In the surface with 2 CO on its W atom one CO has a Bader charge of -1.4, so the surface has reduced it, and it's no longer a plain neutral donor.", "With 2 CO, a CO is bound side-on, by its O too.", "In the search for the surface with 3 CO on its W atom, the learned potential met a form 1.61 eV below its own lowest, in which a ligand broke up or bonded to another atom than a metal's, and which DFT didn't calculate. That form was passed over, so the state may be metastable.", "With 3 CO, a ligand lies over 0.3 Å nearer to a terrace atom than to the adatom, but still has a bond to both.", "In the surface with 3 CO on its W atom one CO has a Bader charge of -1.5, so the surface has reduced it, and it's no longer a plain neutral donor.", "With 3 CO, a CO is bound side-on, by its O too."], "states": {"about": "All of these are r²SCAN+rVV10's, unless a key names another method. An atom's number is its place in the cell, and a bonded neighbour is any atom within about 1.3 times the sum of the covalent radii. Where a molecule has no bound empty level, its LUMO is a state of its box. A d band's centre is taken from 10 eV below the Fermi level to 5 eV above. The dipole is the whole cell's, and is positive where its positive end is on top. Numbers differ from state to state. Positions are those of the reacting atom, its ligands and their bonded neighbours, or of the atoms around a vacancy, with the vacuum along +z.", "each": [{"state": "the starting surface", "formula": "W₇₆", "bonded_neighbours_Å": {"W76": "W63 2.44, W64 2.44, W59 2.77, W68 2.77"}, "bonds_that_tie_it_to_the_surface_Å": {"W76": [2.44, 2.44, 2.77, 2.77]}, "bader_charges_e": {"W76": -0.19}, "work_function_eV": 4.59, "d_band_centres_from_the_fermi_level_eV": {"W76": 0.05}, "dipole_e_Å": 0.34, "positions_Å": "W59 11.06 2.30 10.45; W63 9.45 4.47 10.34; W64 12.68 4.47 10.34; W68 11.06 6.64 10.45; W76 11.06 4.47 12.17"}, {"state": "the surface with 2 CO on its W atom", "formula": "W₇₆C₂O₂", "other_starts_relaxed_by_dft_lie_higher_by_eV": [0.01, 0.12, 0.54, 0.63], "bonded_neighbours_Å": {"W76": "O78 1.96, O80 1.97, C77 2.46, C79 2.46, W63 2.53, W64 2.54, W59 3.02, W68 3.03"}, "bonds_that_tie_it_to_the_surface_Å": {"W76": [2.53, 2.54, 3.02, 3.03]}, "ligands'_bonds_to_metal_atoms_Å": ["CO: C77–W58 2.08, C77–W59 2.19, C77–W63 2.33, C77–W76 2.46, O78–W76 1.96", "CO: C79–W64 2.30, C79–W68 2.21, C79–W69 2.08, C79–W76 2.46, O80–W76 1.97"], "rise_from_its_starting_place_Å": 0.17, "bader_charges_e": {"W76": 0.9, "C77": -0.32, "C79": -0.31, "sum over the ligands": -2.83}, "work_function_eV": 4.83, "d_band_centres_from_the_fermi_level_eV": {"W76": -0.41}, "dipole_e_Å": 0.1}, {"state": "the surface with 3 CO on its W atom", "formula": "W₇₆C₃O₃", "other_starts_relaxed_by_dft_lie_higher_by_eV": [0.14, 0.23, 0.66], "bonded_neighbours_Å": {"W76": "C81 2.08, C79 2.10, C77 2.50, O78 2.11, W63 2.55, W64 2.56, W59 2.94, W68 3.04"}, "bonds_that_tie_it_to_the_surface_Å": {"W76": [2.55, 2.56, 2.94, 3.04]}, "ligands'_bonds_to_metal_atoms_Å": ["CO: C77–W58 2.02, C77–W63 2.35, C77–W76 2.50, O78–W76 2.11", "CO: C79–W64 2.27, C79–W68 2.15, C79–W69 2.37, C79–W76 2.10, O80–W69 2.00", "CO: C81–W59 2.11, C81–W60 2.30, C81–W64 2.28, C81–W76 2.08, O82–W60 2.04"], "rise_from_its_starting_place_Å": 0.14, "bader_charges_e": {"W76": 1.04, "C77": 0.13, "C79": -0.37, "C81": -0.28, "sum over the ligands": -3.91}, "work_function_eV": 4.95, "d_band_centres_from_the_fermi_level_eV": {"W76": -0.56}, "dipole_e_Å": -0.01, "positions_Å": "W58 7.97 2.27 10.50; W59 11.08 2.18 10.36; W60 14.21 2.24 10.52; W63 9.50 4.50 10.33; W64 12.67 4.47 10.28; W68 11.04 6.74 10.42; W69 14.19 6.70 10.57; W76 11.11 4.37 12.31; C77 9.05 2.96 12.06; O78 9.60 3.18 13.18; C79 12.38 6.00 11.93; O80 13.48 6.62 12.44; C81 12.42 2.83 11.85; O82 13.52 2.32 12.43"}, {"state": "CO", "formula": "CO", "bader_charges_e": {"C1": 1.21}}, {"state": "the surface without its W atom", "formula": "W₇₅", "work_function_eV": 4.94, "dipole_e_Å": 0.0}, {"state": "W(CO)₃", "formula": "WC₃O₃", "other_starts_relaxed_by_dft_lie_higher_by_eV": [1.07, 1.07], "bonded_neighbours_Å": {"W1": "C4 1.89, C6 1.89, C2 1.89"}, "bader_charges_e": {"W1": 1.23, "C2": 0.78, "C4": 0.78, "C6": 0.78}, "homo_lumo_gap_eV": {"r²SCAN+rVV10": 2.41}, "positions_Å": "W1 9.43 6.65 7.11; C2 9.34 8.44 6.52; O3 9.28 9.55 6.17; C4 7.60 6.50 6.65; O5 6.47 6.41 6.37; C6 8.87 7.26 8.81; O7 8.51 7.65 9.84"}]}, "run_times": ["r²SCAN+rVV10 relaxation in our DFT code, with the learned potential PET-MAD choosing the steps, 10 runs (76 to 82 atoms): 454 to 1,038 s each on 32 vCPUs (AMD EPYC, Intel Xeon).", "r²SCAN+rVV10 single point in our DFT code, with a search for lower electronic states, 10 runs (76 to 82 atoms): 565 to 1,220 s each on 32 vCPUs (AMD EPYC, Intel Xeon).", "rev-vdW-DF2 single point in our DFT code, with a search for lower electronic states, 2 runs (75 to 76 atoms): 688 to 737 s each on 16 vCPUs (AMD EPYC 9755, Intel Xeon).", "RPBE single point in our DFT code, with a search for lower electronic states, 2 runs (75 to 76 atoms): 430 to 644 s each on 16 vCPUs (AMD EPYC, Intel Xeon 6975P-C).", "search for low forms with the learned potential PET-MAD and D3(BJ), 4 runs (75 to 82 atoms): 729 to 1,509 s each on 16 vCPUs (AMD EPYC).", "anneals by molecular dynamics, and relaxations with a learned potential, and not DFT, 3 runs (75 to 82 atoms): 35 to 152 s each on one shared H100.", "rev-vdW-DF2 single point in our DFT code, with a search for lower electronic states, 2 runs (80 to 82 atoms): 267 to 357 s each on 32 vCPUs (AMD EPYC).", "RPBE single point in our DFT code, with a search for lower electronic states, 2 runs (80 to 82 atoms): 278 to 441 s each on 32 vCPUs (AMD EPYC).", "search for a molecule's low forms with the learned potential OrbMol-v2, 2 runs (3 to 7 atoms): 7 to 53 s each on 8 vCPUs (AMD EPYC, Intel Xeon).", "r²SCAN+rVV10 relaxation of a molecule in our DFT code, with the learned potential OrbMol-v2 choosing the steps, 4 runs (2 to 7 atoms): 11 to 209 s each on 16 vCPUs (AMD EPYC, Intel Xeon).", "r²SCAN+rVV10 single point of a molecule in our DFT code, with a search for lower electronic states, 2 runs (2 to 7 atoms): 36 to 72 s each on 8 vCPUs (AMD EPYC).", "rev-vdW-DF2 single point of a molecule in our DFT code, with a search for lower electronic states, 2 runs (2 to 7 atoms): 18 to 44 s each on 8 vCPUs (AMD EPYC, AMD EPYC 9755).", "RPBE single point of a molecule in our DFT code, with a search for lower electronic states, 2 runs (2 to 7 atoms): 11 to 25 s each on 8 vCPUs (AMD EPYC, AMD EPYC 9755).", "r²SCAN+rVV10 relaxation in our DFT code, with the learned potential PET-MAD choosing the steps (75 atoms): 253 s on 16 vCPUs (Intel Xeon).", "r²SCAN+rVV10 single point in our DFT code, with a search for lower electronic states (75 atoms): 1,150 s on 16 vCPUs (AMD EPYC).", "r²SCAN+rVV10 single point of a molecule in our DFT code, with a search for lower electronic states, 2 runs (7 atoms): 69 to 72 s each on 16 vCPUs (AMD EPYC).", "r²SCAN+rVV10 single point of the bulk crystal in our DFT code, with a search for lower electronic states (1 atoms): 7 s on 16 vCPUs (Intel Xeon 6975P-C).", "rev-vdW-DF2 single point of the bulk crystal in our DFT code, with a search for lower electronic states (1 atoms): 9 s on 16 vCPUs (Intel Xeon 6975P-C).", "RPBE single point of the bulk crystal in our DFT code, with a search for lower electronic states (1 atoms): 7 s on 16 vCPUs (Intel Xeon 6975P-C)."]}